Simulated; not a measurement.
{"formula": "BaNiPdO4", "space_group": "Imma", "property": "surface energy and band edges", "of": {"face": "(1 1 0)", "termination": "half a plane of Ba, with 2 O at 0.93 Å beneath it as cut"}, "method": {"name": "r²SCAN+U (U = 2.4 eV on Ni) on a slab, with HSE06 for the band edges that are marked so", "program": "dft", "known_error": "Magnets with a gap are untested, and on ten faces of other crystals ionisation energies were on average 0.8 eV too low in r²SCAN and 0.4 eV off in HSE06, and up to 1.7 and 1.1 too low. No slab in those tests had a U."}, "notes": ["The slab was started in the crystal's magnetic order, and no other was tried at the face.", "The band edges are the crystal's own, and leave out the face's states in the gap.", "The moments are sizes, for each element's outermost atoms, however deep those lie. Each is within a sphere whose radius is about 0.4 of its atom's shortest bond, so a change in that bond at the face changes the value by that alone.", "The cut leaves half of one plane on each side, and a face that ends in a whole plane can have very different values.", "The cut breaks 4.6 Ba–O (2.38 to 2.45 Å), 4.6 Ni–O (2.12 Å) and 4.6 Pd–O (2.03 Å) bonds per nm², for the two new faces together.", "With a U, the d or f electrons at a face may have several states, and no other was sought.", "The slab is bare and stoichiometric. A learned potential (PET-OMat) chose its cut and starting positions, from which r²SCAN+U relaxed it, with its middle held. A reconstruction may have been missed.", "The remaining notes are on the crystal's structure and ground state.", "In our tests on oxides of divalent Mn or Ni, the gap in r²SCAN with a U was mostly too narrow, by up to 1.8 eV.", "r²SCAN+U can choose the wrong magnetic order, or give one to a crystal that really has none."], "caution": "Some of these results are doubtful; see the notes after them.", "structure": {"cell": {"a": 6.267, "b": 6.24, "c": 9.9}, "sites": [["Ba", "4e", 0, 0.25, 0.6343], ["Ni", "4c", 0.25, 0.25, 0.25], ["Pd", "4a", 0, 0, 0], ["O", "8h", 0, 0.0336, 0.2052], ["O", "8i", 0.2035, 0.25, 0.0264]], "relaxed_in": "r²SCAN+U (U = 2.4 eV on Ni)", "starting_structure": "a calculated one from the Alexandria database", "slab": {"atoms": 140, "thickness_A": 22.1, "surface_cell": {"a": 8.84, "b": 9.9, "gamma": 90.0}}}, "values": {"surface_energy_J_per_m2": null, "ionisation_energy_eV": 3.41, "electron_affinity_eV": 2.49, "ionisation_energy_hse06_eV": 4.04, "electron_affinity_hse06_eV": 2.11, "gap_at_face_eV": 0.16, "empty_surface_states_below_conduction_bottom_eV": 0.76, "tensile_surface_stress_averaged_over_directions_N_per_m": 1.6, "outer_atoms_move_out_from_slab_middle_A": {"Ba": -0.03}, "moment_within_spheres_of_topmost_atoms_μB": {"Ni": 1.61}, "their_moment_within_spheres_in_the_crystal_μB": {"Ni": 1.69}}, "ground_state": {"method": "r²SCAN+U", "program": "dft", "energy_above_hull_meV_per_atom": 206, "magnetic_order": "ferromagnetic", "kind_of_order_is_decided_in_this_method": false}, "notes_on_the_results": {"notes": ["Relaxed in a learned potential, the crystal would itself distort in this face's cell. That may have lowered the surface energy by up to 0.41 J/m², so it isn't given as a value. The slab's free planes may have distorted too, so its other values are less sure.", "Relaxing moves O atoms by up to 1.3 Å, so the values are of a face that has rearranged, and may no longer end as it was cut.", "The surface stress isn't converged with thickness: a thinner slab gives 1.9 N/m.", "Another cut of this face, which the learned potential puts about as low or lower, wasn't calculated to the end or failed a check.", "The remaining notes are on the crystal's structure and ground state.", "The magnetic order is undecided, since the lowest states are too close to rank with confidence.", "The gap depends on the order: in r²SCAN+U and on the same k-points, another state, with opposed spins and no net moment, has a gap that is 0.21 eV wider."]}, "run_times": {"this_property": ["The learned potential PET-OMat, first guess at the structure, which DFT may not use (14 atoms): 9 s on 4 vCPUs (AMD EPYC).", "The learned potential PET-OMat, screening and relaxations of candidate slabs, 3 runs (at most 96 atoms): from 2.2 min (1 face) to 11 min (12 faces) on 16 vCPUs, summing to 17 min.", "r²SCAN+U single point, 22 runs (spin-polarised): from 24 s (28 atoms, 96 k-points) to 23 min (84 atoms, 45 k-points, cell with vacuum) on 16 vCPUs, summing to 2.1 h.", "r²SCAN+U single point, 2 runs (140 atoms, 45 k-points, spin-polarised, cell with vacuum): 23 to 50 min each on 32 vCPUs (Intel Xeon).", "r²SCAN+U relaxation in a fixed cell, 11 runs (spin-polarised, cell with vacuum): from 2.2 min (56 atoms, 8 k-points, 6 steps) to 24 min (140 atoms, 9 k-points, 11 steps) on 16 vCPUs, summing to 1.9 h.", "r²SCAN+U relaxation in a fixed cell (140 atoms, 18 k-points, spin-polarised, cell with vacuum, 18 steps): 35 min on 32 vCPUs (Intel Xeon).", "r²SCAN+U single point with band energies (140 atoms, 45 k-points, bands at 17 k-points, spin-polarised, cell with vacuum): 57 min on 32 vCPUs (Intel Xeon).", "r²SCAN+U single point with band energies, 3 runs (spin-polarised, cell with vacuum): from 3.9 min to 13 min (both of those: 84 atoms, 15 k-points, bands at 17 k-points) on 16 vCPUs, summing to 26 min.", "r²SCAN+U single point with band energies, 2 runs (14 atoms, bands at 1 k-point, spin-polarised): 22 s (48 k-points) and 36 s (5×5×5 k-mesh) on 4 vCPUs (Intel Xeon).", "HSE06 single point with band energies (14 atoms, 48 k-points, bands at 4 k-points, spin-polarised): 57 s on 16 vCPUs (Intel Xeon).", "HSE06 single point, 3 runs (spin-polarised, cell with vacuum): from 5.7 min (56 atoms, 6 k-points) to 17 min (56 atoms, 8 k-points) on 16 vCPUs (AMD EPYC), summing to 30 min.", "HSE06 single point, unfinished (56 atoms, 6 k-points, spin-polarised, cell with vacuum): 5.0 h on 16 vCPUs (AMD EPYC).", "Together these used 252 vCPU-hours.", "These runs were for 5 cuts of its faces together."]}}